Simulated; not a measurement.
{"formula": "BaRh2Ge4S6", "space_group": "Pbca", "property": "doping limits", "method": {"name": "r²SCAN supercells of the charged native defects, at one k-point, corrected for their size, and set against HSE06's band edges", "program": "VASP 6.6.1, with our DFT code for the band edges and the permittivity, and pydefect 0.10.1 for the correction", "known_error": "Where two crystals' limits differed by 0.75 eV or more, the one with the lower value had reached the higher measured carrier density in 26 of 26 p-type pairs, mostly against three oxides, and 36 of 47 n-type ones, and in wide gaps the limits can be too hopeful by 0.7 eV or more."}, "notes": ["A limit is the Fermi level at which the first of these native defects costs nothing, and says nothing of whether a dopant dissolves or is shallow.", "The remaining notes are on the crystal's structure and ground state.", "The gap in r²SCAN is typically 20 to 30% too narrow, by our tests."], "structure": {"cell": {"a": 5.93, "b": 29.333, "c": 5.989}, "sites": [["Ba", "4a", 0, 0, 0], ["Rh", "8c", 0.0126, 0.2005, 0.4953], ["Ge", "8c", 0.0815, 0.6234, 0.9187], ["Ge", "8c", 0.1101, 0.6841, 0.3799], ["S", "8c", 0.0041, 0.5516, 0.0044], ["S", "8c", 0.0119, 0.1135, 0.9625], ["S", "8c", 0.1258, 0.2233, 0.8813]], "relaxed_in": "r²SCAN", "starting_structure": "a measured one from the Crystallography Open Database"}, "values": {"host_band_gap_eV": 2.06, "p_type_limit_above_valence_band_eV": -0.12, "n_type_limit_below_conduction_band_eV": null, "growth_for_these_limits": "the best for each doping"}, "ground_state": {"method": "r²SCAN", "program": "our DFT code", "energy_above_hull_meV_per_atom": 13, "magnetic_order": "none"}, "notes_on_the_results": {"notes": ["The limits are from vacancies of Ba, Rh, Ge and S; interstitial Ba, Rh, Ge and S; the antisites Ba on Rh, Ba on Ge, Ba on S, Rh on Ba, Rh on Ge, Rh on S, Ge on Ba, Ge on Rh, Ge on S, S on Ba, S on Rh and S on Ge. Net charges are in brackets, with any spin. The elements' usual charges are no guide here, so each is taken with its electrons paired at growing charges of both signs, up to one that is too great for it, and beyond 4 only as far as its ions' full charges lead. One that involves only Ba keeps its usual charge, though. Unpaired electrons are tried where one of those states has a level for them. A listed state needn't be the defect's stable one anywhere in the gap, and at a high charge may include carriers that the host traps beside it. A defect that rebuilds its bonds in a way that wasn't calculated may cost less, which would make a limit too hopeful. The supercell has 104 atoms, and its images lie 8.4 Å apart. There, at one mean-value k-point, away from Γ, VASP relaxed 318 defect structures with PBEsol, and then, with r²SCAN, each defect's best at each charge that it held. A relaxation stops, often at its first step in the second functional, once it is predicted to gain under 4 meV more in the first or 8 meV in the second, and that gain is counted. One that runs out of steps may have up to 50 meV left. The size correction (after Kumagai and Oba) uses a static permittivity of 16.2 to 18.6 by axis.", "Aligned by the mean electrostatic potential, HSE06's valence-band top lies 0.27 eV below r²SCAN's, and its conduction-band bottom 0.20 eV above r²SCAN's, whose gap is 1.59 eV with the supercell's settings. The chemical potentials are bounded by the crystal's competing phases, calculated in our DFT code with r²SCAN at 0 K. Any lower form of its own formula is ignored. These energies put the crystal 13 meV per atom above its competing phases of other formulas, which is within the functional's error, so it is taken as level with them, which narrows the chemical potentials' range or fixes them.", "p-type limit: −0.12 eV, counted from the valence-band top into the gap, and so inside the band. Only with the Fermi level there would the S vacancy (2+) and S on Ge (2+) cost nothing. By HSE06's edges that is too near the edge to tell whether p-type doping is hindered. This is with chemical potentials, counted from the elements at 0 K, of −4.96 eV for Ba, −1.20 eV for Rh, −0.39 eV for Ge and −0.45 eV for S, in equilibrium with solid BaGeS₃ from the Materials Project, solid Rh₂Ge₃S₃ from the Materials Project and solid BaGe₂S₅ from the Materials Project.", "In that growth, with the Fermi level at the valence-band top, the formation energies, in the order in which the donors would pin it, are 0.25 eV for the S vacancy (2+), 0.25 eV for S on Ge (2+), 0.78 eV for S on Rh (2+, spin 1/2), 1.82 eV for Ba on S (4+), 0.92 eV for interstitial Ge (2+), 1.57 eV for Rh on S (3+, spin 1), 1.15 eV for Ge on S (2+), 1.93 eV for interstitial Rh (3+), 1.42 eV for interstitial S (2+), 2.31 eV for Rh on Ge (3+), 0.80 eV for S on Ge (+, spin 1/2), 1.66 eV for interstitial Rh (2+, spin 1/2), 0.83 eV for S on Rh (+), 0.85 eV for the S vacancy (+, spin 1/2), 0.97 eV for Ge on Rh (+), 3.05 eV for Ba on S (3+, spin 1/2), 2.05 eV for Rh on Ge (2+, spin 1/2), 2.18 eV for the Ge vacancy (2+), 3.37 eV for Ba on Rh (3+), 2.28 eV for Rh on S (2+, spin 1/2), 2.43 eV for Ba on Ge (2+), 3.09 eV for Ba on S (2+), 1.86 eV for interstitial S (+, spin 1/2), 1.87 eV for the Ge vacancy (+, spin 1/2), 1.91 eV for the Rh vacancy (+), 2.03 eV for interstitial Rh (+), 2.04 eV for Rh on Ba (+), 4.28 eV for Ba on Rh (2+, spin 1/2), 2.16 eV for Ge on S (+, spin 1/2), 2.31 eV for interstitial Ge (+, spin 1/2), 4.68 eV for interstitial Ba (2+), 2.37 eV for Rh on S (+), 2.44 eV for Rh on Ge (+), 2.48 eV for S on Ba (+, spin 1/2), 3.38 eV for Ba on Ge (+, spin 1/2), 3.95 eV for Ba on S (+, spin 1/2), 5.38 eV for interstitial Ba (+, spin 1/2) and 6.52 eV for Ba on Rh (+). Where a defect costs more at a greater charge, by these energies it never takes that charge with the Fermi level in the gap. Around the S vacancy (2+), its nearest Ge (at first 2.22 Å away) moves about 0.5 Å outwards.", "n-type limit: not settled, since a calculation gave no energy for Rh on Ba (3−), which might pin first. The structures that did settle put it at 0.41 eV or more, counted from the conduction-band bottom into the gap. With the Fermi level at that value, the Ba vacancy (2−) costs nothing. This is with chemical potentials, counted from the elements at 0 K, of −4.64 eV for Ba, −1.44 eV for Rh, 0.00 eV for Ge and −0.68 eV for S, in equilibrium with elemental Ge, solid BaGeS₃ from the Materials Project, solid Rh₂Ge₃S₃ from the Materials Project and solid Ba₂GeS₄ (structure by analogy). The limit depends on how stable solid Ba₂GeS₄ really is, for which only a predicted structure was used.", "In that growth, with the Fermi level at the conduction-band bottom, the formation energies, in the order in which the acceptors would pin it, are −0.81 eV for the Ba vacancy (2−), −0.04 eV for Ge on S (2−), 0.20 eV for the Ge vacancy (4−), 0.16 eV for the Ge vacancy (3−, spin 1/2), 0.29 eV for the Rh vacancy (3−), 0.28 eV for the S vacancy (2−), 0.66 eV for the Ge vacancy (2−), 0.81 eV for the Rh vacancy (2−, spin 1/2), 1.72 eV for the S vacancy (4−), 1.46 eV for Rh on Ge (3−), 1.66 eV for the S vacancy (3−, spin 1/2), 1.12 eV for S on Ba (2−), 0.60 eV for Ge on S (−, spin 1/2), 1.38 eV for S on Ge (2−), 2.14 eV for Rh on S (3−), 1.84 eV for interstitial Ge (2−), 1.88 eV for Rh on Ge (2−, spin 1/2), 2.28 eV for Rh on S (2−, spin 1/2), 1.17 eV for the S vacancy (−, spin 1/2), 1.22 eV for Ge on Rh (−), 2.54 eV for interstitial Rh (2−, spin 1/2), 1.30 eV for S on Rh (−), 2.63 eV for interstitial S (2−), 1.36 eV for the Ba vacancy (−, spin 1/2), 1.39 eV for Rh on S (−), 1.43 eV for the Rh vacancy (−), 3.21 eV for Ba on Ge (2−), 1.65 eV for the Ge vacancy (−, spin 1/2), 2.01 eV for S on Ba (−, spin 1/2), 2.05 eV for S on Ge (−, spin 1/2), 2.21 eV for Rh on Ba (−), 2.39 eV for Rh on Ge (−), 4.79 eV for Ba on S (2−), 2.65 eV for interstitial Rh (−), 2.74 eV for interstitial Ge (−, spin 1/2), 2.79 eV for interstitial S (−, spin 1/2), 3.57 eV for Ba on Ge (−, spin 1/2), 4.66 eV for Ba on S (−, spin 1/2) and 5.96 eV for Ba on Rh (−). Where a defect costs more at a greater charge, by these energies it never takes that charge with the Fermi level in the gap. Around the Ba vacancy (2−), its 10 nearest S (at first 3.31 to 3.38 Å away) move about 0.05 Å outwards.", "The Rh vacancy (3+), the Rh vacancy (2+), the Ge vacancy (4+), the Ge vacancy (3+), the S vacancy (4+), the S vacancy (3+), interstitial Rh (4+), interstitial Ge (4+), interstitial Ge (3+), interstitial S (4+), interstitial S (3+), Ba on Ge (4+), Ba on Ge (3+), Rh on Ba (3+), Rh on Ba (2+), Rh on S (5+), Rh on S (4+), Ge on Ba (2+), Ge on Ba (+), Ge on Rh (3+), Ge on Rh (2+), Ge on S (4+), Ge on S (3+), S on Ba (2+), S on Rh (3+), S on Ge (4+) and S on Ge (3+) are left out, since each doesn't hold that charge here, and takes electrons from the valence band or from distant atoms. Interstitial Rh (3−), interstitial Ge (4−), interstitial Ge (3−), interstitial S (4−), interstitial S (3−), Ba on Rh (3−), Ba on Rh (2−), Ba on Ge (4−), Ba on Ge (3−), Ba on S (4−), Ba on S (3−), Ge on Ba (2−), Ge on Ba (−), Ge on Rh (3−), Ge on Rh (2−), Ge on S (4−), Ge on S (3−), S on Ba (4−), S on Ba (3−), S on Rh (3−), S on Rh (2−), S on Ge (4−) and S on Ge (3−) are left out, since each doesn't hold that charge here, and gives electrons to the conduction band or to distant atoms. Whether a defect holds a charge was tested only in PBEsol or r²SCAN, so a state that is left out might be held with the Fermi level between r²SCAN's band edge and HSE06's. The p-type limit lies beyond r²SCAN's own band edge, so such a state could pin the Fermi level sooner. One of the runs for each of interstitial Rh (−), interstitial S (2−), interstitial S (4−), Ba on S (2−), Ba on S (4−) and S on Ba (4−) gave no usable energy, so a cheaper form may have been missed. A hole or an electron in a wide orbital that is made of a band's own states is taken to move with that band's edge from r²SCAN to HSE06. The formation energies above include that change, which is 0.53 eV for the Ge vacancy (2+), 0.53 eV for interstitial Rh (3+), 0.53 eV for Rh on Ge (3+), 0.27 eV for Rh on S (2+, spin 1/2), 0.27 eV for S on Ba (+, spin 1/2), 0.27 eV for S on Rh (2+, spin 1/2), 0.27 eV for the Ba vacancy (−, spin 1/2), 0.40 eV for the Ge vacancy (4−), 0.80 eV for the S vacancy (4−), 0.20 eV for the S vacancy (−, spin 1/2), 0.20 eV for the S vacancy (3−, spin 1/2), 0.20 eV for interstitial Rh (2−, spin 1/2), 0.20 eV for interstitial Ge (−, spin 1/2), 0.20 eV for interstitial S (−, spin 1/2), 0.40 eV for Ba on S (2−), 0.40 eV for Rh on S (3−) and 0.20 eV for Rh on S (2−, spin 1/2)."]}, "run_times": {"this_property": ["Our DFT code, r²SCAN single point (52 atoms, 18 k-points): 15 s on 16 vCPUs (AMD EPYC).", "Our DFT code, HSE06 single point with band energies (52 atoms, 9 k-points, bands at 2 k-points): 5.7 min on 32 vCPUs (AMD EPYC).", "Our DFT code, r²SCAN single point with band energies (52 atoms, 25 k-points, bands at 4 k-points): 20 s on 16 vCPUs (AMD EPYC).", "Our DFT code, r²SCAN DFPT Γ-point phonons, permittivity and Born charges with their ground state (52 atoms, 25 k-points, further k-points of its own for the field's response): 12 min on 16 vCPUs (AMD EPYC).", "pydefect, finite-size charge corrections, 392 runs: 2 to 5 s each on 4 vCPUs, summing to 21 min.", "Its runs, timed or not, include those on the perfect crystal, and any on an element, but not those behind its hull of competing phases."]}}